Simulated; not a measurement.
{"formula": "BaSbO3", "space_group": "C2/m", "property": "effective masses", "method": {"name": "r²SCAN without spin–orbit coupling or phonons, as the bare bands' conductivity masses, averaged over each edge's carriers at 300 K", "program": "The DFT code and BoltzTraP2 26.3.1", "known_error": "In our tests against HSE06 with spin–orbit coupling, r²SCAN's mean masses were 8% off for the electrons of 12 semiconductors and 13% off for the holes of nine, which were mostly too light."}, "notes": ["A carrier's mass is the harmonic mean over directions.", "The distance to the next band is the least at one k-point, among the states within 0.1 eV of the edge.", "Spin–orbit coupling on its heavy atoms can change the masses markedly.", "Coordinates of k are in the reciprocal axes of the conventional cell."], "values": {"electron_mass_mₑ": 0.3, "electron_masses_by_direction_mₑ": {"at 5° from c": 0.27, "at 5° from the normal to the bc plane": 0.3, "along b": 0.32}, "electron_density_of_states_mass_mₑ": 0.49, "effective_density_of_conduction_states_at_300_K_per_cm3": 8.7e+18, "conduction_bottom_at": "zone-boundary point k = (0, 0, 0.5)", "distance_to_the_next_conduction_band_eV": 2.91, "hole_mass_mₑ": 0.65, "hole_masses_by_direction_mₑ": {"along c": 0.52, "along b": 0.53, "normal to the bc plane": 1.3}, "hole_density_of_states_mass_mₑ": 4.7, "effective_density_of_valence_states_at_300_K_per_cm3": 2.5e+20, "valence_top_at": "zone-boundary point k = (0.5, 0.5, −0.5)", "distance_to_the_next_valence_band_eV": 2.15}, "structure": {"cell": {"a": 10.383, "b": 5.991, "c": 6.014, "beta": 125.34}, "sites": [["Ba", "4i", 0.2497, 0, 0.749], ["Sb", "2a", 0, 0, 0], ["Sb", "2d", 0, 0.5, 0.5], ["O", "4i", 0.264, 0, 0.2296], ["O", "8j", 0.0176, 0.2631, 0.2822]], "relaxed_in": "r²SCAN", "starting_structure": "a calculated one from the Open Quantum Materials Database"}, "ground_state": {"method": "r²SCAN", "program": "dft", "energy_above_hull_meV_per_atom": 69, "magnetic_order": "none"}, "notes_on_the_results": {"notes": ["The remaining notes are on the crystal's structure and ground state.", "At its size, the gap in r²SCAN is typically 20 to 40% too narrow, by our tests, and can be under half the real one."]}, "run_times": {"this_property": ["r²SCAN single point with band energies, 2 runs (10 atoms, 4×4×4 k-mesh): 6 s (bands at 1 k-point) and 14 s (bands at 100 k-points) on 4 vCPUs (AMD EPYC).", "r²SCAN single point with band energies, 4 runs (10 atoms, 4×4×4 k-mesh): from 7 s to 10 s (both of those: bands at 320 k-points) on 16 vCPUs, summing to 34 s.", "BoltzTraP2, band interpolation and Boltzmann transport (10 atoms, 2 bands, 590 irreducible k-points): 6 s on 4 vCPUs (AMD EPYC).", "Together these used 11 vCPU-minutes."]}}